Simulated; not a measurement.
{"formula": "K3Li2PbF9", "space_group": "P-3m1", "property": "refractive index and optical absorption", "method": {"name": "r²SCAN by independent particles, moved to HSE06's gap, without excitons, local fields, phonons or spin–orbit coupling", "program": "dft", "known_error": "In our tests on 54 crystals with direct gaps over 1.2 eV, it missed the refractive index measured below the gap by 3% on average, while Abbe numbers were about a quarter too high, and absorption near the edge was often only half the measured."}, "notes": ["If p, d or f levels of Pb form a band edge, spin–orbit coupling mixes them, which can brighten a weak or forbidden transition, though not one that parity forbids, and can shrink the spread between polarisations.", "The onsets share the error of HSE06's gap. In our tests on 150 semiconductors to which it gave 1 to 4 eV, HSE06 missed the measured gap by 0.3 eV on average, and was up to about 1 eV too narrow in ionic ones.", "The remaining notes are on the crystal's structure and ground state.", "The gap of a halide in r²SCAN is typically 25 to 35% too narrow, by our tests."], "structure": {"cell": {"a": 5.761, "c": 7.451}, "sites": [["K", "1a", 0, 0, 0], ["K", "2d", "1/3", "2/3", 0.2747], ["Li", "2d", "1/3", "2/3", 0.883], ["Pb", "1b", 0, 0, 0.5], ["F", "3e", 0.5, 0, 0], ["F", "6i", 0.1669, 0.8331, 0.6647]], "relaxed_in": "r²SCAN", "starting_structure": "a calculated one from the Alexandria database"}, "values": {"refractive_index_at_long_wavelengths": 1.48, "electronic_permittivity": 2.19, "refractive_index_at_589_nm": 1.49, "refractive_index_at_589_nm_by_polarisation": {"across c": 1.48, "along c": 1.51}, "birefringence_at_long_wavelengths": 0.021, "birefringence_at_589_nm": 0.025, "abbe_number": 49, "onset_of_direct_absorption_at_1_per_μm_eV": 4.58, "onset_above_band_gap_eV": 0.69, "onset_of_direct_absorption_at_10_per_μm_eV": 5.17, "direct_absorption_at_589_nm_per_μm": 0, "efficiency_of_an_ideal_solar_cell_0.5_μm_thick_by_direct_absorption_percent": 0.0}, "ground_state": {"method": "r²SCAN", "program": "dft", "energy_above_hull_meV_per_atom": 50, "magnetic_order": "none"}, "notes_on_the_results": {"notes": ["Every transition is moved up by 1.37 eV, which makes the least direct gap 3.89 eV, as in HSE06. That is also its band gap.", "The transition across r²SCAN's least direct gap, at Γ, is forbidden or nearly so: its Kane energy 2|p|²/m is under 0.01 eV. The first transition at that point whose mean Kane energy is 1 eV or more lies 2.30 eV higher.", "Direct absorption that is under 1 per μm, but can still matter in a thick piece, begins at the least direct gap of 3.89 eV.", "Some polarisation reaches 1 per μm at 4.57 eV, and at 4.82 eV all of them do, a spread of 0.26 eV. By axis, it is first reached at 4.82 eV across c and 4.57 eV along c.", "Up to 11 eV, the mean ε₂, smoothed by 0.1 eV, has peaks of 0.51 at 5.1 eV, 1.1 at 6.8 eV, 3.0 at 8.7 eV and 0.40 at 10.1 eV."]}, "run_times": {"this_property": ["HSE06 single point with band energies (15 atoms, 48 k-points, bands at 4 k-points): 31 s on 16 vCPUs (Intel Xeon).", "r²SCAN single point with independent-particle optics (15 atoms, 100 k-points, 101 bands, k·p interpolation between the k-points): 40 s on 4 vCPUs (Intel Xeon).", "r²SCAN single point with independent-particle optics (15 atoms, 100 k-points, 1 k-point for the optics, 25 empty bands): 18 s on 4 vCPUs (Intel Xeon).", "Together these used 12 vCPU-minutes."]}}